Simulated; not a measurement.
{"formula": "Hg3PuS2Cl6", "space_group": "C2/m", "property": "refractive index and optical absorption", "method": {"name": "r²SCAN+rVV10 by independent particles, moved to HSE06's gap, without excitons, local fields, phonons or spin–orbit coupling", "program": "dft", "known_error": "We have no test on magnets, and in our tests on 54 other crystals with direct gaps over 1.2 eV, it missed the refractive index measured below the gap by 3% on average."}, "notes": ["Spin–orbit coupling, which is left out, splits a partly filled f shell, and may change the gap and this spectrum markedly.", "The onsets share the error of HSE06's gap. We have no test on such magnets, and in our tests on four magnetic dioxides of actinides HSE06 missed the measured gap by 0.3 eV on average.", "Coordinates of k are in the reciprocal axes of the conventional cell.", "The remaining notes are on the crystal's structure and ground state.", "A partly filled 5f shell has several states in r²SCAN, and a calculation can end in one that is up to 0.1 eV per atom above the lowest, with another gap and another ranking of the magnetic orders.", "r²SCAN puts the filled 5f levels of plutonium too high and the empty ones too low, so the real gap may be much wider than r²SCAN's, as it was by 1.5 to 2 eV in our tests of three dioxides.", "r²SCAN+rVV10 can choose the wrong magnetic order, or give one to a crystal that really has none."], "caution": "Some of these results are doubtful; see the notes after them.", "values": {"refractive_index_at_long_wavelengths": 2.15, "electronic_permittivity": 4.61, "refractive_index_at_589_nm": 2.27, "refractive_index_at_589_nm_by_polarisation": {"nearly perpendicular to the ab plane": 2.1, "along b": 2.3, "at 6° from a": 2.42}, "birefringence_at_long_wavelengths": 0.282, "birefringence_at_589_nm": 0.313, "abbe_number": null, "onset_of_direct_absorption_at_1_per_μm_eV": 2.48, "onset_above_band_gap_eV": 0.38, "onset_of_direct_absorption_at_10_per_μm_eV": 3.75, "direct_absorption_at_589_nm_per_μm": 0, "efficiency_of_an_ideal_solar_cell_0.5_μm_thick_by_direct_absorption_percent": 12.7}, "structure": {"cell": {"a": 14.873, "b": 7.448, "c": 6.396, "beta": 113.55}, "sites": [["Hg", "2a", 0, 0, 0], ["Hg", "4e", 0.25, 0.25, 0], ["Pu", "2d", 0, 0.5, 0.5], ["S", "4i", 0.175, 0, 0.1148], ["Cl", "4i", 0.4051, 0, 0.0523], ["Cl", "8j", 0.1175, 0.251, 0.4823]], "relaxed_in": "r²SCAN+rVV10", "starting_structure": "a calculated one from the Alexandria database"}, "ground_state": {"method": "r²SCAN+rVV10", "program": "dft", "energy_above_hull_meV_per_atom": 70, "magnetic_order": "ferromagnetic", "kind_of_order_is_decided_in_this_method": false}, "notes_on_the_results": {"notes": ["Every transition is moved up by 1.09 eV, which makes the least direct gap 2.09 eV, as in HSE06. That is also its band gap.", "The transition across r²SCAN+rVV10's least direct gap, at the zone-boundary point k = (1, 0, 0), is forbidden or nearly so: its Kane energy 2|p|²/m is under 0.01 eV. The first transition at that point whose mean Kane energy is 1 eV or more lies 2.76 eV higher.", "Direct absorption that is under 1 per μm, but can still matter in a thick piece, begins at the least direct gap of 2.09 eV.", "Some polarisation reaches 1 per μm at 2.28 eV, and at 2.57 eV all of them do, a spread of 0.29 eV. The first polarisation lies perpendicular to the ab plane and the last at 11° from a, 78° apart. In between, the strongest absorption falls back to 0.88 per μm, at 2.41 eV.", "Up to 9 eV, the mean ε₂, smoothed by 0.1 eV, has peaks of 6.3 at 5.5 eV, 4.5 at 6.4 eV and 4.6 at 8.2 eV.", "The mean index rises by 0.1126 from 656 to 486 nm, for an Abbe number of 11.3, which doesn't count, since the crystal absorbs at or near those wavelengths.", "Sunlight (AM1.5G) offers 12.6 mA/cm² above the band gap of 2.09 eV, of which a film 500 nm thick on a mirror, with no reflection at its front, absorbs 7.8. With only the radiative loss of a perfect absorber with that gap, a film's efficiency would be 12.7%. That is as uncertain as the absorption near the edge.", "The shift exceeds the gap that it corrects, so the strength of the absorption near the edge is uncertain. Where that absorption is strong, the index is uncertain too, even at long wavelengths. In a magnet one shift for all transitions is crude, and those within an ion's own shell, which colour many such crystals, are missing. With Pu, spin–orbit coupling could lower the edge by anything from almost nothing to about 1.2 eV, and no value from this spectrum is corrected for that. If p, d or f levels of Hg and Pu form a band edge, spin–orbit coupling mixes them, which can brighten a weak or forbidden transition, though not one that parity forbids, and can shrink the spread between polarisations. r²SCAN+rVV10 misplaces the f levels of Pu, so the transitions from or to them are unreliable.", "The remaining notes are on the crystal's structure and ground state.", "The ground state's moments on plutonium are the spins alone, without the orbital moments that spin–orbit coupling brings. The real moments on plutonium, and their order, may be quite different, or they may vanish.", "The magnetic order is undecided, since the lowest states are too close to rank with confidence.", "The gap depends on the order: in r²SCAN+rVV10 and on the same k-points, another state, with opposed spins and no net moment, has a gap that is 0.12 eV wider."]}, "run_times": {"this_property": ["HSE06 single point with band energies, 2 runs (12 atoms, 30 k-points, bands at 6 k-points, spin-polarised): 11 to 12 min each on 16 vCPUs (Intel Xeon).", "PBEsol+U single point, 2 runs (12 atoms, 8 k-points, spin-polarised): 17 to 20 s each on 4 vCPUs (Intel Xeon).", "PBEsol+U search for the lowest filling of the orbitals (12 atoms, 8 k-points, spin-polarised, light settings): 3.4 min on 4 vCPUs (Intel Xeon).", "r²SCAN+rVV10 single point with independent-particle optics, 2 runs (12 atoms, 128 k-points, spin-polarised): 2.3 min (1 k-point for the optics, 31 empty bands) and 9.6 min (71 empty bands, k·p interpolation between the k-points) on 16 vCPUs (Intel Xeon).", "Together these used 9.5 vCPU-hours."]}}